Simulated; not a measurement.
{"formula": "Ni12GaSi3", "space_group": "P4/mmm", "property": "magnetic ground state among collinear orders", "method": {"name": "r²SCAN", "program": "dft", "known_error": "On metals of V to Ni other than oxides and halides in our tests, it told rightly whether a magnet has a net moment or is an antiferromagnet in 82 of 96, made strong magnets' net moments 14% too large on average, and gave moments to 13 of 22 that have no magnetic order. Its competing phases and elements may have used any of our builds. Put on one zero, their energies agreed within 0.13 meV per atom in nine of ten, but about one magnetic run in fifty ended in another state."}, "notes": ["The moments are spins alone, and a site's is that within a sphere whose radius is about 0.4 of its atom's shortest bond.", "A label such as Ni1 counts that element's sites, in the structure's order.", "Moments that are too large can reverse the polarisation's sign, as they do in iron.", "In our tests r²SCAN made most magnetic metals' net moments too large, a few by over half. A weak moment can be several times too large, and even a large one may not be real."], "caution": "Some of these results are doubtful; see the notes after them.", "values": {"magnetic_order": "ferromagnetic", "kind_of_order_is_decided_in_this_method": false, "net_moment_μB_per_formula_unit": 1.62, "magnetisation_T": 0.11, "site_moments_μB": {"Ni1": 0.26, "Ni2": 0.1, "Ni3": 0.17, "Ni4": 0.22, "Ni5": 0.11}, "spin_polarisation_at_fermi_level_percent": -75, "list_of_orders": [{"order": "parallel spins", "energy_meV_per_magnetic_atom": 0}, {"order": "spins opposed in all of the Ni3–Ni3 pairs at 6.87 Å", "energy_meV_per_magnetic_atom": 1.4}, {"order": "no moments", "energy_meV_per_magnetic_atom": 8.1}]}, "structure": {"cell": {"a": 3.483, "c": 13.933}, "sites": [["Ni", "1a", 0, 0, 0], ["Ni", "1b", 0, 0, 0.5], ["Ni", "2g", 0, 0, 0.2535], ["Ni", "4i", 0, 0.5, 0.1302], ["Ni", "4i", 0, 0.5, 0.3763], ["Ga", "1c", 0.5, 0.5, 0], ["Si", "1d", 0.5, 0.5, 0.5], ["Si", "2h", 0.5, 0.5, 0.2508]], "relaxed_in": "r²SCAN", "starting_structure": "a calculated one from the Alexandria database"}, "ground_state": {"method": "r²SCAN", "program": "dft", "energy_above_hull_meV_per_atom": 0}, "notes_on_the_results": {"notes": ["By their coarse meshes of k-points, the list's energies can be several meV off.", "The polarisation is averaged over about 0.1 eV, and is negative since it favours the minority spin.", "The magnetic order is undecided, since the lowest states are too close to rank with confidence. One of them has opposed spins and no net moment, and the values are for another. DFT often gives a metal weak moments that the real one lacks, so this one's may not be real.", "This is the lowest state found from 13 collinear starts. The list's distances and energies, per magnetic atom, are from rougher runs with fewer k-points, on the structure relaxed from parallel spins. With the full k-points, and relaxed only where that promised a gain, the best other state lies 1.1 meV per magnetic atom higher. The atoms that count as magnetic here are 7/12 of the Ni."]}}